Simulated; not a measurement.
{"series": "Monolayers with Ni on the site of a cation beside O on the site of an anion", "what_changes": "the host", "about": "These values are gathered from the members' own records, and the series may have further members that aren't given here. A pair of members is compared in the methods that have both. The methods disagree on it if two put it in opposite orders, each by more than any stated margin, and it's otherwise too close to tell if one is within that margin. Signs are counted likewise. A percentage is null where the mean size is within the margin. Agreement between methods doesn't show that they're right.", "quantities": [{"quantity": "the neutral defect's formation energy, with every element from its own phase, in eV", "methods_and_checks": ["Plane-wave DFT, of single defects or pairs in free-standing monolayers, in cells of 72 to 252 sites at Γ, with no spin–orbit coupling. Each charge's lowest shape and spin was searched for, and charged cells are corrected to a lone defect. HSE06, r²SCAN+rVV10 and rev-vdW-DF2 are relaxed on their own lattices. The screened hybrid, whose exact exchange follows the sheet's screening, is a single point on HSE06's structure. X_Y is X on a site of Y, v a vacancy, ad an adatom and i an interstitial. The levels missed their lab check, by about 15% of the gap against 12 that were measured on substrates, and ordered those no better than chance. HSE06's type of doping was right in 24 of 26 cases. No formation energy was checked against a measurement."], "members": [{"member": "Ni_Mo–O_S in MoS₂", "note": "Its reservoir is a metal that HSE06 suits poorly.", "HSE06": 3.71, "r²SCAN+rVV10": 3.06, "rev-vdW-DF2": 2.95}, {"member": "Ni_W–O_Se in WSe₂", "note": "Its reservoir is a metal that HSE06 suits poorly.", "HSE06": 2.04, "r²SCAN+rVV10": 1.39, "rev-vdW-DF2": 1.23}, {"member": "Ni_Mo–O_Se in MoSe₂", "note": "Its reservoir is a metal that HSE06 suits poorly.", "HSE06": 2.65, "r²SCAN+rVV10": 2.03, "rev-vdW-DF2": 1.84}, {"member": "Ni_Mo–O_Te in MoTe₂", "note": "Its reservoir is a metal that HSE06 suits poorly.", "HSE06": 0.97, "r²SCAN+rVV10": 0.43, "rev-vdW-DF2": 0.32}, {"member": "Ni_Pt–O_Se in PtSe₂", "note": "Its reservoir is a metal that HSE06 suits poorly.", "HSE06": 1.68, "r²SCAN+rVV10": 0.86, "rev-vdW-DF2": 0.7}], "agreement": {"margin": 0.1, "all methods": {"on_each_member's_sign": {"agree": 5, "disagree": 0}, "on_each_pair's_order": {"agree": 10, "disagree": 0}}, "r²SCAN+rVV10 against HSE06": {"on_each_member's_sign": {"agree": 5, "disagree": 0}, "on_each_pair's_order": {"agree": 10, "disagree": 0}, "mean_difference": -0.656, "mean_absolute_difference_as_percent_of_the_mean_size": 29.7, "mean_absolute_difference_in_changes_between_members_as_percent_of_their_mean_size": 9.1}, "rev-vdW-DF2 against HSE06": {"on_each_member's_sign": {"agree": 5, "disagree": 0}, "on_each_pair's_order": {"agree": 10, "disagree": 0}, "mean_difference": -0.802, "mean_absolute_difference_as_percent_of_the_mean_size": 36.3, "mean_absolute_difference_in_changes_between_members_as_percent_of_their_mean_size": 11.0}}}, {"quantity": "the (+1/0) level, in eV above the middle of each method's own gap", "methods_and_checks": ["Plane-wave DFT, of single defects or pairs in free-standing monolayers, in cells of 72 to 252 sites at Γ, with no spin–orbit coupling. Each charge's lowest shape and spin was searched for, and charged cells are corrected to a lone defect. HSE06, r²SCAN+rVV10 and rev-vdW-DF2 are relaxed on their own lattices. The screened hybrid, whose exact exchange follows the sheet's screening, is a single point on HSE06's structure. X_Y is X on a site of Y, v a vacancy, ad an adatom and i an interstitial. The levels missed their lab check, by about 15% of the gap against 12 that were measured on substrates, and ordered those no better than chance. HSE06's type of doping was right in 24 of 26 cases. No formation energy was checked against a measurement."], "members": [{"member": "Ni_Mo–O_S in MoS₂", "note": "HSE06's gap is 2.22 eV.", "HSE06": -0.71, "screened hybrid": -0.67, "r²SCAN+rVV10": -0.67, "rev-vdW-DF2": -0.66}, {"member": "Ni_W–O_Se in WSe₂", "note": "HSE06's gap is 2.08 eV.", "HSE06": -0.74, "screened hybrid": -0.72, "r²SCAN+rVV10": -0.7, "rev-vdW-DF2": -0.71}, {"member": "Ni_Mo–O_Se in MoSe₂", "note": "HSE06's gap is 1.98 eV.", "HSE06": -0.7, "screened hybrid": -0.66, "r²SCAN+rVV10": -0.63, "rev-vdW-DF2": -0.62}, {"member": "Ni_Mo–O_Te in MoTe₂", "note": "HSE06's gap is 1.57 eV.", "HSE06": -0.62, "screened hybrid": -0.55, "r²SCAN+rVV10": -0.56, "rev-vdW-DF2": -0.45}, {"member": "Ni_Pt–O_Se in PtSe₂", "note": "HSE06's gap is 1.98 eV.", "HSE06": -1.11, "screened hybrid": -1.09, "r²SCAN+rVV10": -1.12}], "agreement": {"margin": 0.1, "all methods": {"on_each_member's_sign": {"agree": 5, "disagree": 0}, "on_each_pair's_order": {"agree": 5, "disagree": 0, "too_close_to_tell": 5}}, "screened hybrid against HSE06": {"on_each_member's_sign": {"agree": 5, "disagree": 0}, "on_each_pair's_order": {"agree": 5, "disagree": 0, "too_close_to_tell": 5}, "mean_difference": 0.038, "mean_absolute_difference_as_percent_of_the_mean_size": 4.9, "mean_absolute_difference_in_changes_between_members_as_percent_of_their_mean_size": 11.8}, "r²SCAN+rVV10 against HSE06": {"on_each_member's_sign": {"agree": 5, "disagree": 0}, "on_each_pair's_order": {"agree": 5, "disagree": 0, "too_close_to_tell": 5}, "mean_difference": 0.04, "mean_absolute_difference_as_percent_of_the_mean_size": 5.7, "mean_absolute_difference_in_changes_between_members_as_percent_of_their_mean_size": 17.6}, "rev-vdW-DF2 against HSE06": {"on_each_member's_sign": {"agree": 4, "disagree": 0}, "on_each_pair's_order": {"agree": 1, "disagree": 0, "too_close_to_tell": 5}, "mean_difference": 0.0825, "mean_absolute_difference_as_percent_of_the_mean_size": 11.9, "mean_absolute_difference_in_changes_between_members_as_percent_of_their_mean_size": null}}}, {"quantity": "the (0/-1) level, in eV above the middle of each method's own gap", "methods_and_checks": ["Plane-wave DFT, of single defects or pairs in free-standing monolayers, in cells of 72 to 252 sites at Γ, with no spin–orbit coupling. Each charge's lowest shape and spin was searched for, and charged cells are corrected to a lone defect. HSE06, r²SCAN+rVV10 and rev-vdW-DF2 are relaxed on their own lattices. The screened hybrid, whose exact exchange follows the sheet's screening, is a single point on HSE06's structure. X_Y is X on a site of Y, v a vacancy, ad an adatom and i an interstitial. The levels missed their lab check, by about 15% of the gap against 12 that were measured on substrates, and ordered those no better than chance. HSE06's type of doping was right in 24 of 26 cases. No formation energy was checked against a measurement."], "members": [{"member": "Ni_Mo–O_S in MoS₂", "note": "HSE06's gap is 2.22 eV. At the charge -1, r²SCAN+rVV10 has another shape or spin than HSE06, and rev-vdW-DF2 starts from that.", "HSE06": 0.33, "screened hybrid": 0.43, "r²SCAN+rVV10": 0.4, "rev-vdW-DF2": 0.4}, {"member": "Ni_W–O_Se in WSe₂", "note": "HSE06's gap is 2.08 eV.", "HSE06": 0.11, "screened hybrid": 0.2, "r²SCAN+rVV10": 0.24, "rev-vdW-DF2": 0.32}, {"member": "Ni_Mo–O_Se in MoSe₂", "note": "HSE06's gap is 1.98 eV. At the charge -1, r²SCAN+rVV10 has another shape or spin than HSE06, and rev-vdW-DF2 starts from that.", "HSE06": 0.21, "screened hybrid": 0.33, "r²SCAN+rVV10": 0.32, "rev-vdW-DF2": 0.3}, {"member": "Ni_Mo–O_Te in MoTe₂", "note": "HSE06's gap is 1.57 eV.", "HSE06": 0.04, "screened hybrid": 0.15, "r²SCAN+rVV10": 0.16, "rev-vdW-DF2": 0.16}, {"member": "Ni_Pt–O_Se in PtSe₂", "note": "HSE06's gap is 1.98 eV.", "HSE06": 0.05, "screened hybrid": 0.26, "r²SCAN+rVV10": 0.44, "rev-vdW-DF2": 0.61}], "agreement": {"margin": 0.1, "all methods": {"on_each_member's_sign": {"agree": 3, "disagree": 0, "too_close_to_tell": 2}, "on_each_pair's_order": {"agree": 2, "disagree": 2, "too_close_to_tell": 6}}, "screened hybrid against HSE06": {"on_each_member's_sign": {"agree": 3, "disagree": 0, "too_close_to_tell": 2}, "on_each_pair's_order": {"agree": 4, "disagree": 0, "too_close_to_tell": 6}, "mean_difference": 0.126, "mean_absolute_difference_as_percent_of_the_mean_size": 85.1, "mean_absolute_difference_in_changes_between_members_as_percent_of_their_mean_size": 35.1}, "r²SCAN+rVV10 against HSE06": {"on_each_member's_sign": {"agree": 3, "disagree": 0, "too_close_to_tell": 2}, "on_each_pair's_order": {"agree": 3, "disagree": 1, "too_close_to_tell": 6}, "mean_difference": 0.164, "mean_absolute_difference_as_percent_of_the_mean_size": 110.8, "mean_absolute_difference_in_changes_between_members_as_percent_of_their_mean_size": 89.2}, "rev-vdW-DF2 against HSE06": {"on_each_member's_sign": {"agree": 3, "disagree": 0, "too_close_to_tell": 2}, "on_each_pair's_order": {"agree": 2, "disagree": 2, "too_close_to_tell": 6}, "mean_difference": 0.21, "mean_absolute_difference_as_percent_of_the_mean_size": 141.9, "mean_absolute_difference_in_changes_between_members_as_percent_of_their_mean_size": 148.6}}}]}